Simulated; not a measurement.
{"film": "amorphous InGaZnO₄ (cooled at 3 K/ps)", "defect": "one added H", "method": "Plane-wave PAW DFT in VASP 6.6.1, with the potentials In_d, Ga_d_GW, Zn, O and H, at 450 eV, in a periodic amorphous cell of about 72 metal atoms, made self-consistent at the one k-point (¼, ¼, ¼). Each run begins with a rough one in PBEsol, which in a charged cell gives a BRMIX warning, as it starts from neutral atoms. Every run is a single point at a structure that r²SCAN relaxed in our DFT code, in a cell that a learned potential had quenched. A defect's structure is a minimum from a search about one site. It needn't be the lowest there, nor its charge the stable one. The cell has one defect for about 100 O, and a uniform background cancels any charge. Its O are matched to the perfect film's by the least movement, which also names any vacant site, and a distance from the defect is from the nearest of that site and its H. The O K edge is the absorption of X-rays by one O's 1s electron, in the dipole approximation, as the mean of three polarisations. The cell is made self-consistent, without spin, with a whole 1s electron or half of one taken from that O and from the cell, in the meta-GGA r²SCAN or LAK. With that density held, the empty levels are found at four special k-points. A line's energy is its level, plus the cost in total energy of the whole hole in the same functional, plus one constant for each method, which puts crystalline ZnO's highest peak at 537.6 eV, the median of seven published spectra, which span 1.1 eV. Lines are Gaussians, 1 eV wide at half height, and there are no vibrations or excitations of a second electron. Everything is for 528 to 548 eV. The edge is where the cross-section first reaches 0.25 Mb, the mean energy is weighted by it, and a peak is a maximum that stands out by 3% of the highest. An initial-state shift is the depth of r²SCAN's 1s level with no hole, less the mean in the perfect cell. For that, the levels of the half of the atoms that lie furthest from the defect are aligned with the perfect cell's. The O is the hydroxyl's, or at a vacancy the one within 4 Å whose level the vacancy changes most, up or down. It's compared with the O at the same site of the perfect film. A film's spectrum would be the mean over all its O. The initial-state shifts aren't corrected for the charged defect's periodic images or background. In, Ga and Zn count as bonded to O within 2.65, 2.35 and 2.5 Å, and to H within 2.45, 2.2 and 2.25, and H to O within 1.3.", "film's_making": "The film is modelled by 8 cubic, periodic and stoichiometric cells of 168 atoms, with no surface and no hydrogen of their own. A learned potential cooled each from a melt, at 3 K/ps from 1,900 to 700 K, at no pressure. r²SCAN relaxed the cells to zero pressure, though a cube keeps a shear stress of about 1 GPa, and aged them: it put a vacancy (neutral, and +2) or a proton at each O, or a hydride beside each metal atom, relaxed, undid that and relaxed again, and kept any form that was over 0.04 eV lower with no O–O or metal–metal bond. A wider search can still find lower ones. A sputtered or ALD film isn't made so, and its structure may differ.", "known_errors": "At three sites in r²SCAN with a whole hole, a 3×3×3 mesh in place of the four k-points changed the cross-section by 1% on average, and moved the edge and peaks by at most 0.1 eV, though a faint peak can come or go. No larger cell was tried, and no second code has repeated a spectrum.", "lab_check": "Six measured peaks of crystalline β-Ga₂O₃, In₂O₃ and Mg(OH)₂ were compared with our nearest ones. On the scale that we had fixed beforehand, from the highest peaks of ZnO and MgO, r²SCAN's with a whole hole were 1.0 eV off on average, or 30% of the peaks' spacing, which misses our bar of 15%. That matched different peaks of MgO, so after seeing the spectra we set the scale here on ZnO alone. On it the miss is 0.5 eV (15%) with a whole hole in either functional, which is no fresh test. Half a hole does as well on the oxides, but gives no separate first peak in the hydroxide. The heights weren't checked, and we found no measured spectrum of a film like these or of a defect.", "series": "O K edges: added H atoms in amorphous InGaZnO₄ (cooled at 3 K/ps)", "cell": {"name": "cell 1, site 100, from a later search", "atoms_with_no_defect": "In24 Ga24 Zn24 O96", "side_Å": 12.86, "film's_density_g/cm³": 5.88}, "charge": "+1", "hydrogen_is": "a hydroxyl", "atoms_within_4_Å_of_the_defect_or_described_below,_by_their_numbers_in_this_cell,_xyz_in_Å": "H 168: 0.00 0.00 0.00; O 81: 0.74 -0.62 0.10; O 126: -1.51 1.41 0.75; Ga 24: 1.92 -0.64 -1.44; In 8: -0.12 -2.09 1.63; O 154: -2.06 -1.57 1.15; O 165: 1.53 1.94 1.46; Ga 34: -0.22 2.54 1.43; O 132: 0.57 -1.32 -2.70; O 134: -2.37 -0.06 -1.94; O 116: 1.89 1.22 -2.09; In 16: 2.37 0.17 1.99; Zn 54: -0.72 0.17 -3.06; O 83: 0.77 -0.56 3.07; O 127: 3.31 0.18 -0.11; O 103: -0.87 2.15 -2.41; In 14: -2.55 1.91 -1.11; In 20: 0.83 3.18 -1.61; In 3: -3.44 -1.29 -0.53; O 85: -0.27 -3.63 -0.70; O 99: 1.62 -3.11 1.32; Ga 25: -3.14 1.28 1.69; Zn 56: -0.52 -2.96 -2.47; O 105: 0.16 3.90 0.25", "O": "atom 81", "is": "a hydroxyl's O", "neighbours_(and_how_many_O_each_metal_has)": "Ga at 1.94 Å (5 O), In at 2.29 Å (6 O), In at 2.62 Å (6 O); H at 0.972 Å", "from_the_defect_Å": 0.97, "in_the_perfect_film": "Ga at 1.83 Å (5 O), In at 2.11 Å (5 O), In at 2.20 Å (6 O)", "moved_from_there_Å": 0.39, "initial-state_shift_in_r²SCAN_eV": 0.63, "of_which_the_change_from_the_perfect_film_eV": 1.49, "absorption_in_the_perfect_film": {"cross-section_in_Mb_at_every_0.5_eV_from_528_eV": {"r²SCAN, whole hole": "0.00 0.00 0.00 0.00 0.01 0.03 0.07 0.15 0.33 0.59 0.81 0.90 0.82 0.66 0.50 0.46 0.53 0.74 1.00 1.09 1.05 1.03 1.01 0.82 0.66 0.55 0.41 0.33 0.28 0.23 0.19 0.17 0.17 0.18 0.20 0.23 0.25 0.30 0.34 0.37 0.37", "r²SCAN, half a hole": "0.00 0.00 0.00 0.01 0.03 0.06 0.10 0.19 0.32 0.49 0.72 0.89 0.85 0.64 0.49 0.48 0.57 0.78 1.00 1.12 1.15 1.29 1.36 1.25 1.06 0.81 0.61 0.48 0.37 0.29 0.24 0.21 0.21 0.22 0.24 0.26 0.30 0.35 0.38 0.39 0.39", "LAK, whole hole": "0.00 0.00 0.00 0.00 0.01 0.03 0.08 0.16 0.34 0.59 0.79 0.89 0.84 0.67 0.51 0.47 0.54 0.75 1.00 1.06 1.00 0.95 0.93 0.76 0.64 0.54 0.42 0.33 0.27 0.22 0.18 0.17 0.17 0.18 0.20 0.23 0.25 0.29 0.33 0.35 0.34"}, "peaks_in_eV_(and_Mb)": {"r²SCAN, whole hole": "533.5 (0.90), 537.5 (1.09)", "r²SCAN, half a hole": "533.7 (0.90), 538.9 (1.36)", "LAK, whole hole": "533.5 (0.89), 537.4 (1.06)"}, "edge_eV": {"r²SCAN, whole hole": 531.81, "r²SCAN, half a hole": 531.76, "LAK, whole hole": 531.79}, "mean_energy_eV": {"r²SCAN, whole hole": 538.18, "r²SCAN, half a hole": 538.52, "LAK, whole hole": 538.13}}, "absorption_with_the_defect": {"cross-section_in_Mb_at_every_0.5_eV_from_528_eV": {"r²SCAN, whole hole": "0.00 0.00 0.00 0.00 0.00 0.00 0.00 0.00 0.01 0.04 0.10 0.19 0.41 0.81 1.24 1.47 1.26 0.86 0.58 0.56 0.78 1.09 1.23 1.12 0.94 0.84 0.83 0.71 0.57 0.50 0.42 0.33 0.25 0.21 0.18 0.17 0.19 0.22 0.23 0.26 0.32", "r²SCAN, half a hole": "0.00 0.00 0.00 0.00 0.00 0.00 0.00 0.00 0.02 0.05 0.08 0.15 0.28 0.49 0.78 0.96 0.94 0.80 0.62 0.60 0.74 1.02 1.32 1.42 1.30 1.26 1.28 1.15 0.95 0.75 0.59 0.45 0.35 0.27 0.23 0.23 0.24 0.24 0.26 0.30 0.37", "LAK, whole hole": "0.00 0.00 0.00 0.00 0.00 0.00 0.00 0.00 0.01 0.05 0.11 0.21 0.43 0.82 1.25 1.50 1.30 0.88 0.58 0.53 0.70 0.98 1.15 1.10 0.94 0.80 0.78 0.71 0.57 0.49 0.43 0.34 0.27 0.22 0.19 0.17 0.18 0.21 0.22 0.24 0.29"}, "peaks_in_eV_(and_Mb)": {"r²SCAN, whole hole": "535.5 (1.47), 539.0 (1.23)", "r²SCAN, half a hole": "535.7 (0.97), 539.4 (1.42)", "LAK, whole hole": "535.5 (1.50), 539.1 (1.16)"}, "edge_eV": {"r²SCAN, whole hole": 533.68, "r²SCAN, half a hole": 533.9, "LAK, whole hole": 533.63}, "mean_energy_eV": {"r²SCAN, whole hole": 538.94, "r²SCAN, half a hole": 539.74, "LAK, whole hole": 538.89}}, "change_from_the_perfect_film_eV": {"edge": {"r²SCAN, whole hole": 1.87, "r²SCAN, half a hole": 2.14, "LAK, whole hole": 1.84}, "mean energy": {"r²SCAN, whole hole": 0.76, "r²SCAN, half a hole": 1.23, "LAK, whole hole": 0.76}}, "run_times": ["r²SCAN ground state, with core levels and field gradients, in VASP, 2 runs (168 to 169 atoms): 471 to 715 s each on 16 vCPUs (Intel Xeon).", "r²SCAN single point with a core hole, and its absorption at that density, in VASP, 2 runs (168 to 169 atoms): 2,483 to 2,864 s each on 16 vCPUs (AMD EPYC, Intel Xeon).", "r²SCAN single point with half a core hole, and its absorption at that density, in VASP, 2 runs (168 to 169 atoms): 1,977 to 2,531 s each on 16 vCPUs (AMD EPYC, Intel Xeon).", "LAK single point with a core hole, and its absorption at that density, in VASP, 2 runs (168 to 169 atoms): 2,646 to 2,657 s each on 16 vCPUs (AMD EPYC).", "LAK ground state, with core levels and field gradients, in VASP, 2 runs (168 to 169 atoms): 669 to 969 s each on 16 vCPUs (AMD EPYC, Intel Xeon)."]}